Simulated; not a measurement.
{"formula": "Cs3RbAu2H6", "space_group": "P-3m1", "property": "spin–orbit splittings at the band edges", "method": {"name": "r²SCAN with spin–orbit coupling", "program": "dft", "known_error": "In our tests on 11 semiconductors with no atom heavier than tellurium, r²SCAN's split-off energies were typically 5% under the measured ones (in Carrier and Wei, arXiv:cond-mat/0403409), while its gaps are usually too narrow, and its spin splittings have had only one test against measurement (Sakano et al., arXiv:1205.3005)."}, "notes": ["The bands, and so the gap, were made self-consistent with spin–orbit coupling, with no atom moved.", "The crystal has an inversion, which with time reversal keeps every level twofold, so no band's spins are split.", "Coordinates of k are in the reciprocal axes of the conventional cell.", "The remaining notes are on the crystal's structure and ground state.", "The gap in r²SCAN+rVV10 is typically 20 to 30% too narrow, by our tests."], "values": {"r²SCAN_gap_without_the_coupling_eV": 2.24, "r²SCAN_gap_with_the_coupling_eV": 2.22, "valence_top_at": "K", "conduction_bottom_at": "near k = (0, 0, 0.37)", "valence_spin_splitting_meV": 0, "valence_spin_splitting_coefficient_α_eV_Å": 0, "conduction_spin_splitting_meV": 0, "conduction_spin_splitting_coefficient_α_eV_Å": 0}, "structure": {"cell": {"a": 6.746, "c": 7.392}, "sites": [["Cs", "1a", 0, 0, 0], ["Cs", "2d", "1/3", "2/3", 0.259], ["Rb", "1b", 0, 0, 0.5], ["Au", "2d", "1/3", "2/3", 0.7376], ["H", "6i", 0.1868, 0.8132, 0.7358]], "relaxed_in": "r²SCAN+rVV10", "starting_structure": "a calculated one from the Alexandria database"}, "ground_state": {"method": "r²SCAN+rVV10", "program": "dft", "energy_above_hull_meV_per_atom": 49, "magnetic_order": "none"}, "notes_on_the_results": {"notes": ["Without the coupling, neither edge is a threefold level that lies clear of the other bands, so no split-off energy is given."]}, "run_times": {"this_property": ["r²SCAN single point, 2 runs (12 atoms): 11 s (36 k-points) and 15 s (144 k-points) on 4 vCPUs (Intel Xeon).", "r²SCAN single point with band energies, 4 runs (12 atoms, 36 k-points): from 14 s (bands at 11 k-points) to 26 s (bands at 52 k-points) on 4 vCPUs (Intel Xeon), summing to 76 s.", "r²SCAN+SOC single point with band energies (12 atoms, 36 k-points, with a search for the band edges over many further k-points): 19 s on 16 vCPUs (AMD EPYC).", "Together these used 12 vCPU-minutes."]}}